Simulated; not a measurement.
{"material": "amorphous Hf₃₂Te₆₈ oxide", "nominal_atomic_percent": {"Hf": 10.67, "O": 66.67, "Te": 22.67}, "how_its_cells_were_made": "The learned potential PET-MAD-S 1.6 cooled 6 melts of about 102 atoms (starting temperature 3900 to 4400 K) at 86 to 97 K/ps, with its pressure corrected to DFT's, to 45% of their starting temperature, and then to 300 K in a few ps. VASP, in r²SCAN+rVV10 without spin, then relaxed each glass's atoms and volume at 0 K. Springs kept the hot anions from pairing. So fast a quench leaves more disorder than a real glass has, and the composition may really crystallise or unmix.", "cell": "Number 5 of 6. One cell's values scatter about the glass's.", "atoms_in_the_cell": {"Hf": 11, "O": 68, "Te": 23}, "structure": {"method": "A learned potential's quench, last relaxed in r²SCAN+rVV10 by our DFT code.", "cubic_cell_side_angstrom": 11.636, "positions_angstrom": {"Hf": [[3.66, 1.96, 10.79], [6.81, 6.72, 6.2], [0.56, 6.32, 2.38], [6.46, 7.34, 2.69], [7.9, 4.12, 7.88], [3.83, 6.57, 4.76], [1.13, 4.9, 7.57], [0.46, 1.9, 10.52], [4.71, 10.02, 11.49], [10.13, 4.93, 10.75], [1.64, 5.35, 10.88]], "O": [[0.19, 5.35, 9.44], [2.94, 3.93, 6.87], [7.49, 6.21, 4.11], [1.64, 6.91, 4.01], [1.91, 2.4, 2.43], [3.11, 8.65, 5.15], [8.72, 3.94, 3.38], [6.12, 1.58, 5.48], [4.16, 9.81, 7.67], [8.25, 7.29, 1.37], [3.17, 9.26, 0.95], [0.84, 0.28, 7.18], [1.99, 3.31, 11.03], [5.11, 3.81, 10.35], [2.37, 6.37, 6.35], [2.29, 5.72, 1.27], [0.33, 4.47, 3.27], [2.71, 5.22, 9.09], [0.34, 3.93, 5.92], [4.71, 0.28, 10.78], [10.9, 9.12, 10.3], [9.83, 4.78, 7.55], [6.04, 3.16, 7.62], [0.65, 8.13, 1.46], [8.72, 1.21, 4.11], [2.16, 0.94, 9.41], [4.61, 2.3, 0.96], [5.38, 5.43, 5.33], [10.41, 7.08, 3.14], [3.35, 4.68, 3.71], [4.79, 7.5, 6.62], [3.79, 2.58, 8.78], [8.6, 8.56, 8.66], [6.85, 5.83, 7.92], [5.42, 8.54, 10.11], [6.26, 6.09, 11.23], [11.56, 5.48, 0.44], [6.24, 1.65, 2.96], [1.73, 8.53, 7.78], [2.21, 0.75, 0.19], [7.07, 10.37, 11.12], [0.93, 2.9, 8.36], [11.49, 1.8, 4.08], [8.37, 1.91, 1.17], [10.75, 9.89, 7.65], [8.99, 4.55, 0.76], [8.91, 7.13, 6.27], [8.3, 2.11, 7.36], [11.44, 1.33, 0.81], [7.26, 1.39, 9.89], [7.64, 11.41, 6.14], [7.95, 8.78, 3.45], [7.92, 4.64, 5.86], [6.21, 5.17, 2.3], [6.82, 8.84, 6.72], [8.05, 11.02, 8.44], [10.6, 10.79, 4.42], [8.04, 4.31, 9.94], [11.57, 6.48, 6.64], [1.92, 7.42, 10.7], [5.53, 8.01, 4.39], [10.57, 3.04, 10.45], [5.12, 11.09, 1.66], [4.34, 6.78, 2.65], [3.11, 9.7, 10.03], [5.97, 8.44, 0.93], [9.44, 6.75, 10.26], [11.08, 0.39, 9.59]], "Te": [[9.41, 8.46, 2.32], [4.33, 4.35, 8.19], [8.31, 11.58, 10.3], [2.22, 1.71, 7.64], [6.66, 1.22, 7.42], [9.93, 5.61, 5.82], [4.88, 9.31, 5.9], [7.0, 7.94, 11.01], [6.01, 1.02, 1.13], [10.31, 0.73, 5.23], [1.28, 0.76, 1.83], [10.36, 7.86, 9.04], [8.55, 9.7, 7.04], [1.25, 3.25, 4.33], [1.28, 7.89, 5.81], [0.46, 10.71, 8.68], [3.98, 5.02, 1.97], [6.92, 4.35, 4.07], [3.44, 8.35, 8.73], [6.98, 0.38, 4.27], [1.53, 9.02, 0.05], [9.56, 3.1, 1.88], [6.72, 4.24, 11.33]]}}, "density": {"method": "The volume that VASP's r²SCAN+rVV10 gave after the learned potential's quench.", "known_error": "It was 4% from the measured density (root mean square) in 45 oxide glasses and dense films.", "g_per_cm3": 6.31}, "thermal_conductivity": {"method": "Calculated by the harmonic theory of Allen and Feldman, in r²SCAN+rVV10 without spin, by our plane-wave PAW DFT code. That relaxed the cell's atoms again at its volume, to 0.003 eV/Å, and found its force constants by perturbation theory, at 500 eV and Γ. They were interpolated to 4×4×4 wavevectors, with the long-ranged forces of the Born charges. A mode's diffusivity sums its couplings to the others by the heat flux, and we gave that sum's delta function a Gaussian's standard deviation of 0.96 meV, which is four spacings of the lower half of the modes. The modes have Bose–Einstein statistics, and the structure is frozen at every temperature. Anharmonicity, the long free paths of sound waves, any electrons' heat and a film's interfaces are left out.", "known_error": "It usually reads low, and it failed its check on films. For about 55 bulk oxide glasses at room temperature, it gave a median 0.8 of the measured value, and 0.65 to 1.1 for eight in ten. About a quarter of those were measured as diffusivities, which we multiplied by our own heat capacities. For 19 oxide and nitride films the median was 0.8 too, but that range was 0.5 to 1.6, and it predicted the changes between one laboratory's films no better than assuming none. In–Zn and In–Ga–Zn oxides read 0.45 to 0.75, and no oxide of Hf or Zr could be checked. Other temperatures are nearly unchecked, and the cold values can be much lower still, as Si₃N₄'s was at 100 K.", "at_300_k_w_per_m_k": 0.516, "along_x_y_and_z_at_300_k_w_per_m_k": [0.544, 0.467, 0.537], "by_temperature_w_per_m_k": {"100 K": 0.271, "150 K": 0.36, "200 K": 0.428, "250 K": 0.479, "300 K": 0.516, "400 K": 0.563, "500 K": 0.59, "600 K": 0.606}}, "dielectric_response": {"method": "Perturbation theory in r²SCAN+rVV10 by our DFT code, on a shifted 2×2×2 mesh, with the ions' part from the harmonic modes at Γ. One soft mode can dominate that part in a cell.", "known_error": "These weren't themselves checked against measurements. In 356 oxide cells both constants were a median 2% above those of a method in VASP, whose static constant erred by about 25% against measured oxides. That one was 1.6 to 1.8 times too high for five of nine films with much La or Zr, and only 0.4 to 0.6 of the four highest measured constants, those of Nb₂O₅, SrTa₂O₆, LaLuO₃ and a bismuth borate.", "electronic_dielectric_constant": 4.27, "static_dielectric_constant": 20.8, "mean_born_charges_e": {"Hf": 5.03, "O": -2.25, "Te": 4.25}}, "run_times": ["r²SCAN+rVV10 relaxation, perturbation theory with a field and Allen–Feldman sums in our DFT code (102 atoms): 1,014 s on 16 vCPUs (AMD EPYC)."]}